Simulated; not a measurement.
{"formula": "La4MgSi3O13", "space_group": "P6_3", "property": "band gap", "method": {"name": "HSE06, without phonons or spin–orbit coupling, but for the values that name the coupling", "program": "dft"}, "structure": {"cell": {"a": 9.561, "c": 6.989}, "sites": [["La", "2b", "1/3", "2/3", 0], ["La", "6c", 0.015, 0.244, 0.2535], ["Mg", "2b", "1/3", "2/3", 0.4952], ["Si", "6c", 0.0284, 0.4059, 0.7567], ["O", "2a", 0, 0, 0.3274], ["O", "6c", 0.0488, 0.2926, 0.5963], ["O", "6c", 0.1117, 0.38, 0.948], ["O", "6c", 0.1349, 0.5971, 0.707], ["O", "6c", 0.1631, 0.6615, 0.2866]], "relaxed_in": "r²SCAN", "starting_structure": "a guess, made by putting other elements into another crystal's structure, and relaxing or resizing it with learned potentials"}, "values": {"band_gap_eV": 6.35, "gap_type": "indirect, but nearly direct", "valence_top_at": "M", "conduction_bottom_at": "Γ", "least_direct_gap_eV": 6.36, "least_direct_gap_at": "Γ", "band_gap_with_spin_orbit_eV": 6.36}, "ground_state": {"method": "r²SCAN", "program": "dft", "energy_above_hull_meV_per_atom": 0, "band_gap_eV": 5.22, "magnetic_order": "none"}, "notes_on_the_results": {"notes": ["The gap with spin–orbit coupling is HSE06's, plus the 0.01 eV that the coupling adds to the gap in r²SCAN on this structure."], "on_the_method": {"known_error": "In our tests on 19 crystals other than halides to which it gave over 6 eV, HSE06 missed the measured gap, mostly an edge of absorption, by 0.65 eV on average, and was usually too narrow."}}, "run_times": {"this_property": ["HSE06 single point with band energies (42 atoms, 12 k-points, bands at 4 k-points): 69 s on 16 vCPUs (AMD EPYC).", "r²SCAN+SOC single point with band energies (42 atoms, 36 k-points, with a search for the band edges over many further k-points): 2.8 min on 16 vCPUs (AMD EPYC).", "Together these used 63 vCPU-minutes.", "Of these, the runs added for a study of the band edges with spin–orbit coupling (methods run: r²SCAN+SOC) used 45 vCPU-minutes.", "A calculation may also rest on runs that weren't added for it."]}}